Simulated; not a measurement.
{"formula": "SrAl3CmO7", "space_group": "Cmm2", "property": "electric field gradients and quadrupole couplings", "method": {"name": "r²SCAN", "program": "dft", "known_error": "In our tests on 74 crystals, none a known magnet or with a U, 83 quadrupole couplings lay typically 10% from the measured ones, but small ones can be far off, and in four salts with nearly degenerate d orbitals Fe's Mössbauer splittings were mostly 1.6 to 3 times too large."}, "notes": ["The gradients are for atoms at rest. Vzz is the tensor's principal value of largest size. A coupling is the size of eQVzz/h, for the isotope's tabulated quadrupole moment Q (Stone, IAEA, INDC(NDS)-0833, 2021). A site's number counts its element's sites in the structure's order.", "Spin–orbit coupling is left out, which can move the gradients at and beside Cm. In our tests it moved some heavy elements' by next to nothing, and Bi's in Bi₂Se₃ by over half.", "The gradients are those of the magnetic state, whose order, uneven filling of the orbitals or slight distortion can give a site a gradient or an asymmetry that the structure's symmetry forbids. Where it makes a site's atoms differ, the largest is given. An NQR line leaves out the hyperfine field of that order, which would split it.", "The remaining notes are on the crystal's structure and ground state.", "Nearly all the compounds of Cm from which the hull is built are copies of like elements' compounds, so a missing competing phase is likelier than usual.", "The gap in r²SCAN is typically 20 to 30% too narrow, by our tests.", "With spin–orbit coupling a gap in r²SCAN is usually too narrow, so it needn't be nearer the real one than the gap without.", "r²SCAN can choose the wrong magnetic order, or give one to a crystal that really has none."], "caution": "Some of these results are doubtful; see the notes after them.", "structure": {"cell": {"a": 11.061, "b": 11.122, "c": 5.176}, "sites": [["Sr", "4e", 0, 0.161, 0], ["Al", "4c", 0.25, 0.25, 0.4943], ["Al", "4d", 0.1461, 0, 0.5296], ["Al", "4e", 0, 0.3584, 0.4514], ["Cm", "4d", 0.3384, 0, 0.9776], ["O", "2a", 0, 0, 0.6494], ["O", "2b", 0, 0.5, 0.3007], ["O", "4d", 0.1547, 0, 0.1966], ["O", "4e", 0, 0.3695, 0.7868], ["O", "8f", 0.1259, 0.2911, 0.304], ["O", "8f", 0.2166, 0.1231, 0.6882]], "relaxed_in": "r²SCAN", "starting_structure": "a guess, made by putting other elements into another crystal's structure, with its cell estimated from like compounds, by learned potentials and a fit to DFT's volumes"}, "values": {"sites": {"Sr": {"Vzz_1e21_V_per_m2": -7.1, "asymmetry": 0.24, "isotope": "87Sr", "quadrupole_coupling_size_MHz": 52.4, "highest_NQR_line_MHz": 8.69}, "Al1": {"Vzz_1e21_V_per_m2": -1.06, "asymmetry": 0.27, "Vzz_axis": "at 40° to its shortest bond (to O)", "isotope": "27Al", "quadrupole_coupling_size_MHz": 3.75, "highest_NQR_line_MHz": 1.11}, "Al2": {"Vzz_1e21_V_per_m2": -1.86, "asymmetry": 0.53, "Vzz_axis": "towards a neighbouring O", "isotope": "27Al", "quadrupole_coupling_size_MHz": 6.61, "highest_NQR_line_MHz": 1.89}, "Al3": {"Vzz_1e21_V_per_m2": -1.67, "asymmetry": 0.79, "Vzz_axis": "towards a neighbouring O", "isotope": "27Al", "quadrupole_coupling_size_MHz": 5.93, "highest_NQR_line_MHz": 1.62}, "Cm": {"Vzz_1e21_V_per_m2": null}, "O1": {"Vzz_1e21_V_per_m2": 1.76, "asymmetry": 0.36, "isotope": "17O", "quadrupole_coupling_size_MHz": 1.09, "highest_NQR_line_MHz": 0.318}, "O2": {"Vzz_1e21_V_per_m2": -0.7, "asymmetry": 0.34, "isotope": "17O", "quadrupole_coupling_size_MHz": 0.434, "highest_NQR_line_MHz": 0.127}, "O3": {"Vzz_1e21_V_per_m2": -1.24, "asymmetry": 0.99, "isotope": "17O", "quadrupole_coupling_size_MHz": 0.765, "highest_NQR_line_MHz": 0.203}, "O4": {"Vzz_1e21_V_per_m2": 1.83, "asymmetry": 1.0, "isotope": "17O", "quadrupole_coupling_size_MHz": 1.13, "highest_NQR_line_MHz": 0.3}, "O5": {"Vzz_1e21_V_per_m2": -2.17, "asymmetry": 0.27, "isotope": "17O", "quadrupole_coupling_size_MHz": 1.35, "highest_NQR_line_MHz": 0.398}, "O6": {"Vzz_1e21_V_per_m2": -2.04, "asymmetry": 0.76, "isotope": "17O", "quadrupole_coupling_size_MHz": 1.26, "highest_NQR_line_MHz": 0.348}}}, "ground_state": {"method": "r²SCAN", "program": "dft", "energy_above_hull_meV_per_atom": 3, "magnetic_order": "antiferromagnetic"}, "notes_on_the_results": {"notes": ["In 10²¹ V/m², Vzz comes out as −55.7 (asymmetry 0.32) at Cm. That isn't given as a value, since the f shell may be partly filled, and this calculation can't be relied on for which of its orbitals are filled.", "By Löwdin's projections, Al1's p orbital along the axis of Vzz holds 0.41 electrons, and the two across it 0.40 each on average; Al2's p orbital along the axis of Vzz holds 0.44 electrons, and the two across it 0.41 each on average; Al3's p orbital along the axis of Vzz holds 0.44 electrons, and the two across it 0.41 each on average. These counts move charge from anions to cations, so they compare only between sites with like neighbours, and to about 0.03 electron. In our tests an imbalance of under 0.2 electron followed the gradient poorly.", "Where the asymmetry is near 1, Vzz's sign and axis say little."]}, "run_times": {"this_property": ["r²SCAN single point with electric field gradients (24 atoms, 128 k-points, spin-polarised): 56 s on 16 vCPUs (Intel Xeon).", "r²SCAN single point (24 atoms, 128 k-points, spin-polarised): 32 s on 16 vCPUs (AMD EPYC).", "Together these used 23 vCPU-minutes."]}}